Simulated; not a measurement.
{"material": "amorphous SiO₂/largely crystalline HfO₂ with an oxide layer of 75% Dy and 25% Sm", "family": "dipole layers between amorphous silica and largely crystalline hafnia", "design": {"dopant": "Dy", "codopant": "Sm", "share": 25}, "added_cations_1e14_per_cm2": {"Dy": 5.44, "Sm": 1.81}, "method": "Learned potentials made this structure. NEP89 quenched the two films, and PET-MAD relaxed them, and then, with every mass set to 25 u, melted the middle of the stack at 5000 K, held it at 3200 K for 4.5 ps, cooled it to 1400 K in 9 ps and then to 100 K, and relaxed it. r²SCAN in our DFT code at 500 eV (PAW, Γ point, dipole correction) then relaxed it for up to 12 steps, towards 0.12 eV/Å. Atoms tagged 0 stayed where the potentials put them, and those tagged 2 moved as one body. The undoped stacks' and crystalline oxides' values were calculated beforehand in our DFT code, with the same PAW files. A threshold shift is the vacuum step of a blank, which is the same stack with a layer of HfO₂, less this stack's. The learned potential is poor for open 4f shells, so it melted Y in place of Dy, and only the DFT relaxation tells the two apart. There Dy is trivalent, with its 4f electrons held in the core, so their levels are left out of the gap. The learned potential is poor for open 4f shells, so it melted Y in place of Sm, and only the DFT relaxation tells the two apart. There Sm is trivalent, with its 4f electrons held in the core, so their levels are left out of the gap.", "check_against_measurements": "This method missed its check: for six elements, differences between mean shifts were 0.32 V off, where 0.25 was allowed and predicting no change gives 0.44. That supports a large change's direction, and not its size. The other quantities are unchecked. Measured with Dy alone, in other stacks: about −0.25 V from a 1 nm cap, of which an unknown share reached the interface (Van Elshocht et al., Journal of Vacuum Science and Technology B 27, 209, 2009). No measured shift was compared for Sm.", "limits": "There is no silicon channel, gate metal or fixed charge, and the layer was put at the interface by hand. The potentials have no explicit long-range electrostatics. PET-MAD's energies favour large dipoles more than r²SCAN's do, so it probably exaggerates differences between layers. The slab's free faces can set its gap. The melt's height is fixed by an assumed volume for each oxide, which the added thickness mostly repeats.", "note": "This is one small glass. Its step scatters from glass to glass by 0.6 to 1.2 V, depending on the layer, so only the mean of many is a prediction. A state's shares are as our DFT code divides it among the atoms, and another division would give other shares.", "caution": "Some of these results are doubtful; see the notes after them.", "zero_of_the_shifts": "The blank only adds HfO₂ to HfO₂, which should shift nothing, yet its vacuum step lies 0.26 ± 0.05 V from that of the stack with no layer, for an unknown cause. So the zero of these shifts is unsure by about that much, and those from the blank were mostly more negative than the measured ones.", "threshold_shift_of_all_cells_V": {"mean": -0.396, "standard_error": 0.062, "cells": 128, "mean_from_the_stack_with_no_layer": -0.131}, "r2SCAN": {"vacuum_step_hafnia_less_silica_eV": -1.18, "slab_gap_eV": 4.267, "highest_filled_state_shares": {"O": 0.95, "Si": 0.0, "Hf": 0.04, "Dy": 0.01, "Sm": 0.0}, "lowest_empty_state_shares": {"O": 0.4, "Si": 0.0, "Hf": 0.6, "Dy": 0.0, "Sm": 0.0}, "threshold_shift_V": -0.34, "largest_force_left_eV_per_angstrom": 0.096, "dopants": {"Dy": {"effective_coordination_number": 5.25, "oxygen_bond_angstrom": 2.241, "share_of_its_oxygens_on_Si": 0.47, "share_of_its_oxygens_on_Hf": 0.6}, "Sm": {"effective_coordination_number": 4.74, "oxygen_bond_angstrom": 2.285, "share_of_its_oxygens_on_Si": 0.55, "share_of_its_oxygens_on_Hf": 0.45}}, "Si_O_Si_bridges": 41, "oxygens_on_one_Si": 14, "O_O_bonds": 0}, "structure_from_the_learned_potentials": {"cell_angstrom": [10.5, 10.5, 29.0], "elements": "O Si O Si O O O Si O O Si Si O O Si Si O Si O Si O O O O O O Si O O Si Si O Si O O O O O O O O O Si O Si Si Si Si O O O O O O O O Si Si O O O O Si Si O O Si O O O O Si O O Hf O Hf O O O O O O O Hf Hf O Hf O O O O O O O O O O O Hf O Hf O O O Hf Hf O Hf O Hf O O O O Hf O O O O O Hf Hf Hf O Hf O Hf O O O O O Hf Hf O Hf Hf Hf O Hf O Hf O O Dy O O O O Dy Sm Dy Dy O Sm Dy O O O O O O Dy", "tags": "10011010111001110001011000111001110010000001100101111000100010110011111012112111111111122212211122222221211122212221212122211111222121122221112211111111111111111111", "positions_angstrom": [[6.456, 1.352, 11.988], [8.084, 5.656, 6.476], [2.458, 1.23, 7.673], [2.414, 1.754, 10.796], [4.189, 6.051, 9.806], [4.621, 7.228, 5.381], [2.415, 3.068, 9.774], [8.967, 0.831, 7.061], [4.107, 6.822, 12.247], [5.587, 8.112, 10.202], [5.326, 3.908, 13.642], [7.81, 8.662, 6.678], [7.625, 8.585, 8.311], [8.612, 6.69, 10.548], [5.078, 6.831, 11.0], [6.562, 9.145, 9.448], [8.011, 5.58, 8.105], [2.859, 3.557, 5.643], [8.404, 7.239, 6.149], [7.835, 6.257, 11.899], [5.014, 1.647, 7.119], [6.36, 5.935, 11.397], [8.5, 4.826, 12.409], [6.356, 9.006, 6.046], [0.539, 3.223, 7.841], [4.599, 8.04, 7.845], [5.381, 2.15, 11.116], [9.582, 4.321, 10.174], [9.889, 2.794, 12.765], [5.016, 5.669, 5.796], [3.93, 6.607, 8.271], [7.265, 9.798, 10.753], [1.243, 7.389, 9.156], [0.682, 4.98, 12.299], [9.648, 1.973, 6.112], [4.716, 5.544, 7.373], [1.394, 0.743, 10.118], [10.43, 6.488, 8.829], [6.643, 5.344, 5.711], [5.637, 10.237, 8.635], [2.336, 6.854, 8.029], [2.965, 3.714, 7.255], [6.07, 1.26, 8.266], [8.053, 2.809, 16.376], [4.881, 9.499, 14.421], [10.417, 3.417, 6.322], [4.815, 8.59, 6.315], [0.74, 1.887, 13.301], [9.85, 0.458, 8.355], [9.921, 9.719, 10.815], [0.477, 0.296, 13.348], [6.55, 2.324, 18.31], [1.699, 7.049, 10.642], [3.967, 4.629, 5.048], [7.546, 1.38, 7.619], [0.984, 8.976, 8.92], [6.944, 10.335, 12.274], [3.644, 0.997, 6.53], [3.87, 9.921, 6.1], [9.304, 4.615, 6.092], [5.162, 3.537, 11.984], [1.226, 3.705, 5.34], [9.132, 5.72, 9.336], [9.908, 4.212, 11.793], [8.76, 9.914, 6.273], [3.258, 1.998, 5.284], [0.213, 10.233, 9.549], [8.212, 10.272, 13.231], [5.919, 2.255, 9.572], [8.084, 7.367, 13.035], [3.956, 1.338, 11.01], [2.073, 2.758, 8.207], [1.318, 2.193, 14.78], [3.13, 9.159, 22.13], [8.364, 3.485, 18.347], [1.361, 7.877, 20.303], [1.378, 8.044, 22.415], [3.166, 7.86, 18.332], [1.349, 2.612, 20.316], [2.489, 10.003, 17.1], [8.207, 10.434, 19.868], [4.87, 5.401, 20.089], [4.822, 2.478, 20.317], [6.222, 2.665, 14.322], [1.465, 9.043, 18.519], [3.191, 6.478, 19.788], [1.494, 0.075, 19.859], [10.128, 0.131, 23.518], [8.377, 4.229, 23.944], [4.876, 4.228, 23.951], [10.088, 9.973, 18.257], [8.38, 1.423, 23.893], [1.38, 9.483, 23.942], [4.878, 7.852, 20.364], [6.376, 5.105, 14.082], [1.407, 5.344, 20.118], [10.127, 9.159, 22.129], [8.377, 9.481, 23.944], [4.877, 6.672, 23.894], [3.129, 5.379, 23.52], [10.125, 1.382, 21.933], [3.13, 0.128, 23.521], [1.375, 6.673, 23.887], [8.356, 2.514, 20.193], [1.374, 1.424, 23.89], [10.067, 1.032, 19.742], [10.281, 6.553, 19.84], [0.504, 8.041, 14.866], [6.628, 0.129, 23.52], [3.13, 3.909, 22.129], [8.376, 2.793, 22.418], [4.692, 0.152, 19.263], [6.624, 3.91, 22.131], [3.13, 1.382, 21.938], [4.878, 9.48, 23.947], [1.24, 3.968, 18.643], [6.622, 6.633, 21.938], [8.643, 7.95, 16.482], [6.625, 9.16, 22.128], [10.189, 2.409, 18.299], [10.128, 6.631, 21.934], [8.376, 8.044, 22.418], [6.626, 5.378, 23.522], [10.362, 6.634, 16.147], [3.05, 5.015, 18.255], [8.19, 9.051, 18.145], [4.773, 3.057, 16.511], [6.218, 1.777, 16.252], [1.381, 4.231, 23.944], [3.129, 6.632, 21.936], [4.881, 1.423, 23.896], [9.763, 4.938, 18.758], [8.379, 6.67, 23.888], [3.059, 1.371, 19.777], [6.45, 6.646, 19.803], [10.129, 3.907, 22.129], [4.878, 8.042, 22.419], [1.38, 2.793, 22.417], [10.129, 5.379, 23.517], [0.273, 7.385, 18.018], [6.492, 1.012, 19.8], [8.434, 7.568, 20.033], [4.877, 2.792, 22.421], [6.626, 1.384, 21.936], [1.865, 2.327, 12.197], [1.634, 9.983, 15.119], [6.46, 7.86, 18.198], [8.872, 5.558, 15.359], [3.794, 4.21, 14.052], [3.323, 9.495, 14.093], [2.645, 5.413, 11.61], [2.701, 3.582, 15.831], [8.24, 3.728, 14.429], [7.16, 7.019, 15.056], [5.137, 0.242, 15.493], [9.8, 8.989, 12.739], [4.917, 3.88, 18.588], [2.706, 2.488, 18.143], [6.878, 10.431, 17.534], [1.006, 4.88, 16.554], [5.736, 9.54, 13.037], [5.364, 8.248, 15.384], [6.994, 4.989, 18.635], [4.773, 9.195, 17.508]]}, "structure_after_r2SCAN": {"cell_angstrom": [10.5, 10.5, 29.0], "elements": "O Si O Si O O O Si O O Si Si O O Si Si O Si O Si O O O O O O Si O O Si Si O Si O O O O O O O O O Si O Si Si Si Si O O O O O O O O Si Si O O O O Si Si O O Si O O O O Si O O Hf O Hf O O O O O O O Hf Hf O Hf O O O O O O O O O O O Hf O Hf O O O Hf Hf O Hf O Hf O O O O Hf O O O O O Hf Hf Hf O Hf O Hf O O O O O Hf Hf O Hf Hf Hf O Hf O Hf O O Dy O O O O Dy Sm Dy Dy O Sm Dy O O O O O O Dy", "tags": "10011010111001110001011000111001110010000001100101111000100010110011111012112111111111122212211122222221211122212221212122211111222121122221112211111111111111111111", "positions_angstrom": [[6.305, 1.472, 11.899], [8.084, 5.656, 6.476], [2.458, 1.23, 7.673], [2.291, 1.714, 10.792], [4.093, 5.997, 9.774], [4.621, 7.228, 5.381], [2.344, 3.045, 9.788], [8.967, 0.831, 7.061], [4.197, 6.741, 12.216], [5.636, 7.983, 10.136], [4.849, 3.929, 13.42], [7.81, 8.662, 6.678], [7.625, 8.585, 8.311], [8.579, 6.753, 10.557], [5.07, 6.704, 10.904], [6.537, 9.12, 9.444], [8.011, 5.58, 8.105], [2.859, 3.557, 5.643], [8.404, 7.239, 6.149], [7.645, 6.209, 11.77], [5.014, 1.647, 7.119], [6.316, 5.679, 11.078], [8.428, 4.924, 12.417], [6.356, 9.006, 6.046], [0.539, 3.223, 7.841], [4.599, 8.04, 7.845], [5.185, 2.175, 10.998], [9.482, 4.369, 10.154], [9.637, 2.78, 12.555], [5.016, 5.669, 5.796], [3.93, 6.607, 8.271], [7.088, 9.795, 10.824], [1.246, 7.391, 9.159], [0.596, 4.931, 12.318], [9.648, 1.973, 6.112], [4.716, 5.544, 7.373], [1.27, 0.714, 10.132], [10.43, 6.488, 8.829], [6.643, 5.344, 5.711], [5.637, 10.237, 8.635], [2.336, 6.854, 8.029], [2.965, 3.714, 7.255], [6.07, 1.26, 8.266], [7.367, 2.822, 16.149], [4.255, 9.584, 14.173], [10.417, 3.417, 6.322], [4.815, 8.59, 6.315], [0.402, 1.833, 13.104], [9.85, 0.458, 8.355], [9.703, 9.642, 10.641], [0.057, 0.278, 13.065], [5.804, 2.424, 18.04], [1.678, 7.031, 10.646], [3.967, 4.629, 5.048], [7.546, 1.38, 7.619], [0.984, 8.976, 8.92], [6.595, 10.418, 12.275], [3.644, 0.997, 6.53], [3.87, 9.921, 6.1], [9.304, 4.615, 6.092], [4.767, 3.571, 11.767], [1.226, 3.705, 5.34], [9.107, 5.773, 9.331], [9.791, 4.249, 11.763], [8.76, 9.914, 6.273], [3.258, 1.998, 5.284], [0.149, 10.192, 9.526], [7.77, 10.275, 13.328], [5.817, 2.297, 9.507], [7.512, 7.36, 12.876], [3.83, 1.258, 10.932], [2.073, 2.758, 8.207], [0.831, 2.074, 14.645], [2.34, 9.289, 21.794], [7.608, 3.594, 18.058], [0.582, 7.992, 19.982], [0.587, 8.174, 22.08], [2.372, 7.933, 17.983], [0.584, 2.721, 19.983], [1.808, 10.158, 16.904], [7.451, 10.544, 19.556], [4.097, 5.522, 19.783], [4.034, 2.59, 19.994], [5.637, 2.652, 14.101], [0.696, 9.162, 18.231], [2.418, 6.577, 19.453], [0.721, 0.186, 19.567], [9.338, 0.262, 23.182], [7.586, 4.359, 23.608], [4.085, 4.358, 23.616], [9.334, 10.08, 17.944], [7.589, 1.553, 23.557], [0.59, 9.613, 23.606], [4.098, 7.983, 20.001], [5.941, 5.067, 13.832], [0.641, 5.454, 19.783], [9.337, 9.289, 21.793], [7.586, 9.611, 23.608], [4.087, 6.802, 23.559], [2.339, 5.509, 23.184], [9.334, 1.512, 21.598], [2.34, 0.258, 23.185], [0.584, 6.803, 23.551], [7.594, 2.632, 19.888], [0.583, 1.554, 23.555], [9.308, 1.138, 19.428], [9.508, 6.652, 19.53], [-0.082, 8.088, 14.68], [5.838, 0.26, 23.185], [2.34, 4.039, 21.794], [7.586, 2.923, 22.082], [3.941, 0.259, 18.965], [5.834, 4.04, 21.795], [2.339, 1.512, 21.602], [4.088, 9.61, 23.612], [0.482, 4.063, 18.329], [5.832, 6.763, 21.603], [7.924, 8.044, 16.172], [5.835, 9.291, 21.792], [9.435, 2.513, 17.994], [9.337, 6.761, 21.598], [7.586, 8.174, 22.082], [5.836, 5.508, 23.186], [9.637, 6.714, 15.91], [2.304, 5.12, 17.913], [7.446, 9.138, 17.828], [4.144, 3.198, 16.209], [5.526, 1.823, 16.021], [0.59, 4.361, 23.608], [2.339, 6.762, 21.601], [4.091, 1.553, 23.561], [8.996, 5.047, 18.449], [7.589, 6.8, 23.552], [2.301, 1.469, 19.44], [5.678, 6.758, 19.479], [9.338, 4.037, 21.793], [4.087, 8.172, 22.084], [0.589, 2.923, 22.081], [9.338, 5.509, 23.182], [-0.498, 7.501, 17.738], [5.734, 1.107, 19.51], [7.662, 7.688, 19.705], [4.086, 2.922, 22.085], [5.836, 1.514, 21.601], [1.7, 2.25, 12.188], [1.096, 10.03, 14.882], [5.722, 7.949, 17.866], [8.148, 5.577, 15.23], [3.317, 4.348, 13.712], [2.726, 9.484, 13.748], [2.592, 5.368, 11.612], [2.06, 3.749, 15.54], [7.71, 3.72, 14.247], [6.456, 7.058, 14.802], [4.354, 0.335, 15.258], [9.321, 8.906, 12.579], [4.177, 3.985, 18.297], [1.986, 2.608, 17.826], [6.133, 10.525, 17.237], [0.242, 4.973, 16.276], [5.245, 9.74, 12.885], [4.704, 8.342, 15.148], [6.228, 5.095, 18.333], [4.021, 9.275, 17.253]]}, "notes_on_the_results": {"known_limit": "Where our DFT code holds a lanthanide's 4f shell in the core, it uses pslibrary's PAW files with an added f projector. That projector was set by agreement with VASP, so a repeat in VASP isn't wholly independent. "}, "run_times": ["melt and quench of 2 cells with the learned potential PET-MAD, 64 runs (164 atoms): 2,102 to 5,793 s each on 4 vCPUs (AMD EPYC, Intel Xeon).", "r²SCAN relaxation in our DFT code, 128 runs (164 atoms): 162 to 1,256 s each on 16 vCPUs (AMD EPYC, Intel Xeon).", "HSE06 single point in our DFT code, 4 runs (164 atoms): 432 to 1,277 s each on 16 vCPUs (AMD EPYC, Intel Xeon)."]}